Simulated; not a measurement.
{"formula": "CdP2", "space_group": "P4_32_12", "property": "point defect", "of": {"defect": "C on P's site", "site": ["P", "8b", 0.0202, 0.0231, 0.626]}, "method": {"name": "r²SCAN supercell at one k-point, searched from several starting structures in PBEsol, corrected for its size, and set against HSE06's band edges", "program": "VASP 6.6.1, with our DFT code for the band edges and the permittivity, and pydefect 0.10.1 for the correction", "known_error": "Twenty-four acceptors' levels were 0.26 eV from measured ones on average, and mostly too deep; formation energies were 0.5 eV off for Schottky and Frenkel pairs, nearly all in halides, and a like calculation of neutral oxygen vacancies was 0.8 eV off."}, "notes": ["The remaining notes are on the crystal's structure and ground state.", "The gap in r²SCAN is typically 20 to 30% too narrow, by our tests."], "caution": "Some of these results are doubtful; see the notes after them.", "structure": {"cell": {"a": 5.317, "c": 19.838}, "sites": [["Cd", "8b", 0.1264, 0.3477, 0.2016], ["P", "8b", 0.0202, 0.0231, 0.626], ["P", "8b", 0.1925, 0.7147, 0.4348]], "relaxed_in": "r²SCAN", "starting_structure": "a calculated one from the Materials Project"}, "values": {"host_band_gap_eV": 2.14, "stable_charges": [1, 0, -1], "transition_levels": [{"charges": "+1/0", "above_valence_band_eV": 0.47, "below_conduction_band_eV": 1.67}, {"charges": "0/-1", "above_valence_band_eV": 0.62, "below_conduction_band_eV": 1.52}], "formation_energy_with_fermi_level_at_valence_band_top_eV": {"+1": 2.12, "0": 2.59, "-1": 3.21}, "formation_energy_with_fermi_level_in_mid_gap_eV": 2.14, "growth_for_these_energies": {"favours_the_defect": "most", "chemical_potentials_from_elements_at_0_K_eV": {"C": 0.0, "P": -0.27}, "in_equilibrium_with": ["elemental C", "solid Cd₃P₂ from the Materials Project"]}, "unpaired_electrons": {"+1": 0, "0": 1, "-1": 0}, "capture_of_a_carrier": {"charge_before": 0, "captures": "electron", "zero_phonon_line_eV": 1.52, "relaxation_energy_eV": 0.21, "mean_phonon_energy_meV": 45, "huang_rhys_factor": 4.7, "classical_barrier_to_nonradiative_capture_eV": 2.01, "emission_peak_if_radiative_eV": 1.31, "emission_width_at_300_K_eV": 0.27}}, "ground_state": {"method": "r²SCAN", "program": "our DFT code", "energy_above_hull_meV_per_atom": 0, "magnetic_order": "none"}, "notes_on_the_results": {"notes": ["Charges from +1 to −1 were calculated, in a supercell of 96 atoms whose images lie 10.6 Å apart. There, at one mean-value k-point, away from Γ, VASP relaxed eight defect structures with PBEsol, and then, with r²SCAN, the best at each charge that the defect held. A relaxation stops, often at its first step in the second functional, once it is predicted to gain under 4 meV more in the first or 8 meV in the second, and that gain is counted. One that runs out of steps may have up to 50 meV left. The size correction (after Kumagai and Oba) uses a static permittivity of 10.4 to 10.8 by axis. Of two sites it is on the one that is lowest at a charge of −1, by 0.05 eV in PBEsol. Its other charges were started only there, and on another site its levels may differ.", "Aligned by the mean electrostatic potential, HSE06's valence-band top lies 0.28 eV below r²SCAN's, and its conduction-band bottom 0.20 eV above r²SCAN's, whose gap is 1.67 eV with the supercell's settings. Unless it is said below, a deep level stays put while those edges move, so its depth changes by that edge's shift.", "At a charge of −1, it has 2 P at 1.81 Å and 2 Cd at 2.29 to 2.32 Å, where P had 2 P at 2.17 to 2.22 Å and 2 Cd at 2.60 Å. At a charge of 0, with one unpaired electron and 34% of the atoms' spin on one C, it has 2 P at 1.80 Å and 2 Cd at 2.33 to 2.46 Å, where P had 2 P at 2.17 to 2.22 Å and 2 Cd at 2.60 Å. At a charge of +1, it has 2 P at 1.71 to 1.76 Å and 1 Cd at 2.31 Å, where P had 2 P at 2.17 to 2.22 Å and 2 Cd at 2.60 Å (of which 1 Cd is now 3.69 Å away), and lies 0.7 Å off the site.", "At a charge of 0 the defect can capture an electron from the conduction-band bottom, which frees 1.52 eV. The atoms then move, by 2.2 amu^½ Å in mass-weighted distance, and give 0.21 eV to phonons, so the emission peaks at 1.31 eV. Of that relaxation, 0.02 eV is the correction for the cell's size, mostly for the ions' polarisation beyond it. The motion and its forces are only those within the cell. By the forces that set off that motion, the phonons' mean energy is 45 meV, and so the Huang–Rhys factor is 4.7. That makes the band 0.23 eV wide at half its height in the cold, and 0.27 eV at 300 K. The two states' parabolas cross 2.0 eV up, which is the classical barrier to capture without light. Any error in HSE06's gap passes into these energies. Stiff modes rule the phonons' mean energy, so the Huang–Rhys factor is a lower bound. In our tests in GaN, this method's emission peaks were 0.15 to 0.9 eV too low.", "The charge 0 is stable by only 0.07 eV, which is within this method's error, so it may not be stable at all. Only the nearest neighbours are listed, so longer bonds may be left out."]}, "run_times": {"this_property": ["Our DFT code, r²SCAN single point (24 atoms, 18 k-points): 18 s on 4 vCPUs (AMD EPYC).", "Our DFT code, HSE06 single point with band energies (24 atoms, 18 k-points, bands at 4 k-points): 2.9 min on 16 vCPUs (AMD EPYC).", "Our DFT code, r²SCAN single point with band energies (24 atoms, 36 k-points, bands at 4 k-points): 22 s on 4 vCPUs (AMD EPYC).", "Our DFT code, r²SCAN DFPT Γ-point phonons, permittivity and Born charges with their ground state (24 atoms, 32 k-points, further k-points of its own for the field's response): 2.2 min on 16 vCPUs (AMD EPYC).", "pydefect, finite-size charge corrections, 9 runs: 2 to 3 s each on 4 vCPUs (AMD EPYC), summing to 23 s.", "Its runs, timed or not, include those on the perfect crystal, and any on an element, but not those behind its hull of competing phases."]}}